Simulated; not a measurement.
{"formula": "K4BrCl3", "space_group": "Cmmm", "property": "effective masses", "method": {"name": "r²SCAN+rVV10 without spin–orbit coupling or phonons, as the bare bands' conductivity masses, averaged over each edge's carriers at 300 K", "program": "The DFT code and BoltzTraP2 26.3.1", "known_error": "We have no test on bands as narrow as its holes', whose masses depend strongly on the functional, and whose real carriers often hop as small polarons, while in our tests the electrons' masses of 12 semiconductors were 8% off HSE06's."}, "notes": ["A carrier's mass is the harmonic mean over directions.", "The distance to the next band is the least at one k-point, among the states within 0.1 eV of the edge.", "The remaining notes are on the crystal's structure and ground state.", "The gap of a halide in r²SCAN+rVV10 is typically 25 to 35% too narrow, by our tests."], "structure": {"cell": {"a": 8.931, "b": 12.627, "c": 4.464}, "sites": [["K", "4g", 0.2417, 0, 0], ["K", "4j", 0, 0.2459, 0.5], ["Br", "2c", 0.5, 0, 0.5], ["Cl", "2d", 0, 0, 0.5], ["Cl", "4e", 0.25, 0.25, 0]], "relaxed_in": "r²SCAN+rVV10", "starting_structure": "a calculated one from the Alexandria database"}, "values": {"electron_mass_mₑ": 0.43, "electron_density_of_states_mass_mₑ": 0.43, "effective_density_of_conduction_states_at_300_K_per_cm3": 7e+18, "conduction_bottom_at": "Γ", "distance_to_the_next_conduction_band_eV": 1.06, "hole_mass_mₑ": 3.7, "hole_masses_by_direction_mₑ": {"along c": 1.4, "along a": 23, "along b": 34}, "hole_density_of_states_mass_mₑ": 5.1, "effective_density_of_valence_states_at_300_K_per_cm3": 2.9e+20, "valence_top_at": "Γ", "distance_to_the_next_valence_band_eV": 0.03}, "ground_state": {"method": "r²SCAN+rVV10", "program": "dft", "energy_above_hull_meV_per_atom": 4, "magnetic_order": "none"}, "run_times": {"this_property": ["r²SCAN+rVV10 single point with band energies, 2 runs (8 atoms, 45 k-points): 8 s (bands at 4 k-points) and 14 s (bands at 48 k-points) on 4 vCPUs (Intel Xeon).", "r²SCAN+rVV10 single point with band energies, 4 runs (8 atoms, 45 k-points): from 5 s (bands at 121 k-points) to 8 s (bands at 320 k-points) on 16 vCPUs (Intel Xeon), summing to 27 s.", "BoltzTraP2, band interpolation and Boltzmann transport (8 atoms, 6 bands, 332 irreducible k-points): 14 s on 4 vCPUs (AMD EPYC).", "Together these used 9.6 vCPU-minutes."]}}